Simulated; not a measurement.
{"formula": "TlAg3Br2Cl6", "space_group": "C2/m", "property": "Bader charges", "method": {"name": "r²SCAN+rVV10, with Bader's analysis of the density", "program": "our DFT code", "known_error": "In our tests on over 100 crystals, our DFT code's and VASP's mean charges of an element differed by 0.01 e in the median, and by about 0.3 e at most, in perchlorates, where our DFT code's match a calculation with all the electrons."}, "notes": ["A Bader charge is not an oxidation state: in a salt it's usually smaller, and in an alloy it also counts how the atoms share the space.", "Our own script averages the atoms' charges, and gives any maximum of the density on a bond between two like atoms of a non-metal or metalloid to those atoms.", "Electrons between the atoms, as in an electride, count as an atom's unless the density has a maximum there.", "The values leave out spin–orbit coupling.", "The remaining notes are on the crystal's structure and ground state.", "Without a U, r²SCAN+rVV10 can turn an insulating oxide or halide with moments into a metal.", "r²SCAN+rVV10 can give a metal moments that are too large, or that the real one lacks, and can choose the wrong order."], "caution": "The crystal's structure or ground state is in some doubt; see the notes after the results.", "values": {"mean_charges_e": {"Tl": 1.36, "Ag": 0.73, "Br": -0.31, "Cl": -0.49}, "mean_basin_volumes_Å3": {"Tl": 18.1, "Ag": 17.5, "Br": 31.0, "Cl": 27.3}}, "structure": {"cell": {"a": 13.128, "b": 7.701, "c": 5.859, "beta": 88.93}, "sites": [["Tl", "2a", 0, 0, 0], ["Ag", "2d", 0, 0.5, 0.5], ["Ag", "4e", 0.25, 0.25, 0], ["Br", "4i", 0.3266, 0, 0.2598], ["Cl", "4i", 0.1478, 0, 0.7333], ["Cl", "8j", 0.0905, 0.2554, 0.2436]], "relaxed_in": "r²SCAN+rVV10", "starting_structure": "a calculated one from the Alexandria database"}, "ground_state": {"method": "r²SCAN+rVV10", "program": "our DFT code", "energy_above_hull_meV_per_atom": 19, "magnetic_order": "antiferromagnetic"}, "notes_on_the_results": {"notes": ["The remaining notes are on the crystal's structure and ground state.", "The crystal's relaxation moved far from the starting structure."]}, "run_times": {"this_property": ["Our DFT code, r²SCAN+rVV10 single point with Bader charges (24 atoms, 150 k-points, spin-polarised): 83 s on 16 vCPUs (Intel Xeon)."]}}